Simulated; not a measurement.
{"formula": "In2USnBr8", "space_group": "P-1", "property": "Bader charges", "method": {"name": "r²SCAN+U (U = 1 eV on uranium), with Bader's analysis of the density", "program": "our DFT code", "known_error": "In our tests on over 100 crystals, our DFT code's and VASP's mean charges of an element differed by 0.01 e in the median, and by about 0.3 e at most, in perchlorates, where our DFT code's match a calculation with all the electrons."}, "notes": ["A Bader charge is not an oxidation state: in a salt it's usually smaller, and in an alloy it also counts how the atoms share the space.", "Our own script averages the atoms' charges, and gives any maximum of the density on a bond between two like atoms of a non-metal or metalloid to those atoms.", "The values leave out spin–orbit coupling.", "The remaining notes are on the crystal's structure and ground state.", "The ground state's moments on uranium are the spins alone, without the orbital moments that spin–orbit coupling brings. The real moments on uranium, and their order, may be quite different, or they may vanish.", "An order of f orbitals can distort a crystal far more here than it really does.", "In our tests on UO₂, CeO₂ and CeF₃, the gap in r²SCAN+U was about 1 to 3 eV too narrow (against the measured gaps in Chen and Kaltsoyannis, J. Phys. Chem. C 126, 11426, 2022; Lukens et al., Chemical Science, 2023; and Itoh et al., Journal of Luminescence, 2009).", "r²SCAN+U can choose the wrong magnetic order, or give one to a crystal that really has none."], "caution": "The crystal's structure or ground state is in some doubt; see the notes after the results.", "values": {"mean_charges_e": {"In": 0.76, "U": 2.23, "Sn": 1.22, "Br": -0.62}, "mean_basin_volumes_Å3": {"In": 32.8, "U": 20.4, "Sn": 24.2, "Br": 41.0}}, "structure": {"cell": {"a": 7.238, "b": 8.035, "c": 8.794, "alpha": 75.48, "beta": 73.11, "gamma": 74.02}, "sites": [["In", "2i", 0.4347, 0.3755, 0.7688], ["U", "1a", 0, 0, 0], ["Sn", "1b", 0, 0, 0.5], ["Br", "2i", 0.1785, 0.6498, 0.0525], ["Br", "2i", 0.2198, 0.6335, 0.5255], ["Br", "2i", 0.2495, 0.071, 0.1594], ["Br", "2i", 0.2562, 0.0623, 0.6872]], "relaxed_in": "r²SCAN+U (U = 1 eV on uranium)", "starting_structure": "a calculated one from the Alexandria database"}, "ground_state": {"method": "r²SCAN+U", "program": "our DFT code", "energy_above_hull_meV_per_atom": 65, "magnetic_order": "ferromagnetic", "kind_of_order_is_decided_in_this_method": false}, "notes_on_the_results": {"notes": ["The basins leave out 5% of the cell, where the density is under 0.001 electrons per bohr³.", "The remaining notes are on the crystal's structure and ground state.", "The crystal's relaxation moved far from the starting structure.", "The crystal's relaxation began in space group P2/m with 12 atoms in the primitive cell, and didn't keep that symmetry.", "The magnetic order is undecided, since the lowest states are too close to rank with confidence."]}, "run_times": {"this_property": ["Our DFT code, r²SCAN+U single point with Bader charges (12 atoms, 96 k-points, spin-polarised): 2.7 min on 16 vCPUs (Intel Xeon)."]}}